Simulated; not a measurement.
{"property": "core-level binding energies and their shifts (XPS)", "surface": "bare Cu(111)", "species": "BBr3 (boron tribromide), adsorbed whole. 3 of its Br are each bonded to 1 Cu of the surface; its B is bonded to 3 Cu of the surface.", "structure_from": "r²SCAN+rVV10 in our DFT code relaxed it, after a search with a learned potential. It's the lowest structure found in which the adsorbate stays whole, but the search also met a lower product of a reaction. In that functional it lies at -1.36 eV from the clean slab and the free adsorbate.", "series": ["Core levels after adsorption of compounds of B on bare Cu(111), changing the ligands", "Core levels after adsorption of the compounds MBr3 on bare Cu(111), changing the central atom M", "Core levels after adsorption of BBr3 on the metals, nitrides and oxides that meet in selective deposition, changing the surface"], "slab": "The slab was cut from the bulk crystal, with 4 atomic layers. The lowest 2 are held at the bulk's places. Here its cell has 64 Cu, B and 3 Br in all, on 0.88 nm², which makes 1.14 of the added species per nm².", "definition": "A binding energy is the energy that takes one electron out of that atom's core shell, with the other electrons relaxed and the nuclei held, as in the main line of an X-ray photoelectron spectrum (XPS). It counts from the Fermi level. For a shift from a gas, the clean face's work function is added. A shift is this line less the other, so that a positive one is a higher binding energy. Its initial-state part is the change in the depth of the shell's Kohn–Sham level without a hole, and its final-state part is the rest, which is negative where the hole is better screened. Satellites, multiplets and vibrations are left out.", "method": "Plane-wave PAW DFT in VASP 6.6.1, in r²SCAN, RPBE and PBEsol, all on that one structure, with a cutoff of 450 eV, real-space projectors, Gaussian smearing of 0.15 eV, a shifted 4×4 mesh, and the Coulomb kernel cut off across the vacuum. The PAW files are Cu, B and Br_GW. Each energy is the difference of two self-consistent total energies, with and without the hole (ΔSCF). The hole is spherical and has no spin, and the rest of the core is frozen. The runs have no spin. The electron goes to the Fermi level. Our own classical correction, for a charge and its mirror image with the calculated dipole, takes out the repulsion of the hole's periodic images. Charges are Bader's, from critic2, and count the hole's own. They're only a rough guide to a shift, since a hole makes its atom's basin swell, and the border between two atoms of one element moves easily. So a species' gain of Bader electrons overstates what the hole draws from the slab, most of all where its atom is bonded to the surface. A bond here is a distance within about 0.4 Å of the sum of two covalent radii.", "scale": "The calculation gives only differences, so each functional is made to match one measured line of each element, which no shift depends on: B 1s at 199.98 eV in BCl3 gas (as given by Beach, 1985); Br 3d5/2 at 77.36 eV in HBr gas (as given by Beach, 1985); Cu 2p3/2 at 932.7 eV from the Fermi level in copper (as given by the X-Ray Data Booklet).", "known_errors": "Our lab check was on faces of metals, clean and with atoms or small molecules. r²SCAN missed 19 measured shifts of the substrate's own top atoms by 0.07 eV on average, or 20% of their mean size (RPBE by 0.06 eV and PBEsol by 0.06 eV), and by 0.1 at most, and had the right sign in 15 of the 15 of 0.2 eV or more. It missed 34 binding energies by 0.20 eV on average, or 0.05% (RPBE by 0.26 eV and PBEsol by 0.27 eV), and by 0.7 at most. In a change of those from one species or surface to another it missed by 0.29 eV, or 23% of the changes' mean size. That met our own marks. It had no case like this one, with such a species on this sort of substrate, so these values' errors may be larger. On the molecules by which we chose the PAW files, r²SCAN's shifts differed on average from those of all-electron PySCF, whose whole core relaxes, by 0.10 eV for B (3%; 5 molecules; 0.12 eV in the final-state part alone), 0.08 eV for Br (3%; 4 molecules; 0.01 eV in the final-state part alone) and 0.09 eV for Cu (16%; 3 molecules; 0.10 eV in the final-state part alone). In tests on Al, Cu or Ru, a line moved by 0.02 eV on average and 0.07 at most with the holes twice as far apart, at the same coverage (6 holes, in PBEsol); by 0.01 eV on average and 0.02 at most with a finer k-mesh (6 holes, in PBEsol); by 0.04 eV on average and 0.14 at most with a cutoff of 600 eV and exact projectors (6 holes, in r²SCAN). At the top of a tall species the holes' distance moved one by 0.11 eV. No thicker slab of a metal was tested. No shift of a surface species from a free molecule was checked against measurements, and such a one also has the error of the face's vacuum level. The lines are for this coverage, and include the field of the species in the other cells. In three PBEsol tests outside metals, a quarter of the coverage moved a line by 0.14 to 0.37 eV, or 14 to 27% of the species' change to the vacuum level. A line also depends on its structure: bonds 0.02 Å shorter moved one molecule's Hf 4f by 0.22 eV.", "substrate": {"about": "Its own lines are of a hole in a supercell of 64 atoms of the bulk crystal, at the slab's calculated lattice. The scales' crystals have lattices of their own, so even a pure metal's line can differ a little from the one that sets its scale.", "binding_energy_eV": {"Cu 2p3/2": {"r²SCAN": 932.8, "RPBE": 932.81, "PBEsol": 932.81}}, "clean_face's_work_function_eV": {"r²SCAN": 4.85, "RPBE": 4.61, "PBEsol": 4.92}, "work_function_with_the_species_in_r²SCAN_eV": 4.7}, "lines": [{"line": "B 1s", "atom": "B1", "which_is": "B in BBr3, bonded to 3 Br, and to 3 Cu of the surface", "atoms_like_it_with_itself": 1, "bond_lengths_ang": {"Br": [2.07, 2.07, 2.08], "surface Cu": [2.24, 2.25, 2.26]}, "height_over_the_clean_face's_outermost_heavy_atom_ang": 1.8, "binding_energy_eV": {"r²SCAN": 191.28, "RPBE": 191.58, "PBEsol": 191.59}, "shifts": [{"from": "free BBr3's B bonded to 3 Br", "eV": {"r²SCAN": -3.15, "RPBE": -3.06, "PBEsol": -2.81}, "initial-state_part_in_r²SCAN_eV": -0.24, "final-state_part_in_r²SCAN_eV": -2.91}], "in_r²SCAN": {"bader_charge_without_and_with_the_hole_e": [0.85, -0.24], "species'_gain_of_bader_electrons_with_the_hole": 0.97, "correction_for_the_hole's_images_already_included_eV": -0.01}}, {"line": "Br 3d5/2", "atom": "Br2", "which_is": "Br in BBr3, bonded to B, and to Cu of the surface", "atoms_like_it_with_itself": 3, "bond_lengths_ang": {"B": [2.07], "surface Cu": [2.55]}, "height_over_the_clean_face's_outermost_heavy_atom_ang": 2.6, "binding_energy_eV": {"r²SCAN": 69.34, "RPBE": 69.41, "PBEsol": 69.37}, "shifts": [{"from": "free BBr3's Br bonded to B", "eV": {"r²SCAN": -2.52, "RPBE": -2.61, "PBEsol": -2.41}, "initial-state_part_in_r²SCAN_eV": 0.31, "final-state_part_in_r²SCAN_eV": -2.83}], "in_r²SCAN": {"bader_charge_without_and_with_the_hole_e": [-0.48, 0.02], "species'_gain_of_bader_electrons_with_the_hole": 0.61, "correction_for_the_hole's_images_already_included_eV": -0.02}}, {"line": "Cu 2p3/2", "atom": "Cu3", "which_is": "surface Cu bonded to 9 Cu, and to B and Br of the species", "atoms_like_it_with_itself": 3, "bond_lengths_ang": {"Cu": "2.50 to 2.56", "species B": [2.24], "species Br": [2.55]}, "height_over_the_clean_face's_outermost_heavy_atom_ang": 0.1, "binding_energy_eV": {"r²SCAN": 932.89, "RPBE": 932.89, "PBEsol": 932.9}, "shifts": [{"from": "the substrate's own line", "eV": {"r²SCAN": 0.09, "RPBE": 0.08, "PBEsol": 0.09}, "initial-state_part_in_r²SCAN_eV": 0.12, "final-state_part_in_r²SCAN_eV": -0.03}], "in_r²SCAN": {"bader_charge_without_and_with_the_hole_e": [0.1, 0.61], "correction_for_the_hole's_images_already_included_eV": 0.0}}], "agreement_of_the_functionals": {"shifts_whose_sign_they_agree_on": 2, "shifts_whose_sign_they_disagree_on": 0, "other_shifts_within_0.1_eV_of_zero_in_one_or_more": 1, "their_mean_span": "0.18 eV, or 10% of the shifts' mean size"}, "clean_face's_top_atoms'_binding_energies_in_r²SCAN_eV": ["Cu bonded to 9 Cu, 0.0 Å deep: 932.48", "Cu bonded to 12 Cu, 2.0 Å deep: 932.77"], "structure": {"about": "In Å, with z along the outward normal. The atoms with lines are numbered, and the rest of the species and the slab's nearest atoms follow.", "cell_ang": [[10.07, 0.0, 0.0], [-5.035, 8.721, 0.0], [0.0, 0.0, 19.0]], "atoms": ["B1 0.00 0.00 0.00", "Br2 -0.02 1.92 0.78", "Cu3 0.00 1.44 -1.72", "Br 1.69 -0.93 0.78", "Br -1.64 -0.99 0.79", "Cu -1.25 -0.73 -1.72", "Cu 1.26 -0.73 -1.73", "Cu 0.01 -0.01 -3.79", "Cu -1.23 2.16 -3.82", "Cu -1.26 3.64 -1.81", "Cu 1.27 3.64 -1.81", "Cu 1.26 2.16 -3.82", "Cu 2.56 1.47 -1.84", "Cu -2.55 1.47 -1.83", "Cu 3.79 -0.73 -1.81", "Cu 2.51 5.79 -1.81", "Cu -2.51 5.79 -1.81", "Cu 6.28 -0.73 -1.81", "Cu -5.03 5.76 -1.83", "Cu -2.49 -0.02 -3.82", "Cu 2.52 -0.02 -3.82", "Cu 0.02 4.34 -3.83"]}, "run_times": ["the ground state of a slab in VASP, in PBEsol and then RPBE and then r²SCAN (68 atoms): 1,778 s on 16 vCPUs (Intel Xeon).", "a core hole of a slab in VASP, in PBEsol and then RPBE and then r²SCAN, 3 runs (68 atoms): 1,503 to 2,260 s each on 16 vCPUs (AMD EPYC)."]}